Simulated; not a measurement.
{"formula": "NaTlCeS3", "space_group": "P2_1/m", "property": "refractive index and optical absorption", "method": {"name": "r²SCAN+rVV10 by independent particles, moved to HSE06's gap, without excitons, local fields, phonons or spin–orbit coupling", "program": "dft", "known_error": "In our tests on 54 crystals with direct gaps over 1.2 eV, it missed the refractive index measured below the gap by 3% on average, while Abbe numbers were about a quarter too high, and absorption near the edge was often only half the measured."}, "notes": ["The onsets share the error of HSE06's gap. In our three tests on gaps that end in an empty f level, HSE06 without spin–orbit coupling lay 0 to 1.1 eV above the measured optical gap.", "Coordinates of k are in the reciprocal axes of the conventional cell.", "The remaining notes are on the crystal's structure and ground state.", "r²SCAN leaves the 4f electron of trivalent Ce at the Fermi level, which can make an insulator a metal. A partly filled 4f shell has several states in r²SCAN, and a calculation can end in one that is up to 0.1 eV per atom above the lowest.", "Without spin–orbit coupling, a narrow gap in r²SCAN+rVV10 of a compound of Sb, Te, Hg or Tl can be too wide as well as too narrow.", "With spin–orbit coupling a gap in r²SCAN+rVV10 is usually too narrow, so it needn't be nearer the real one than the gap without."], "caution": "Some of these results are doubtful; see the notes after them.", "values": {"refractive_index_at_long_wavelengths": 2.7, "electronic_permittivity": 7.28, "refractive_index_at_589_nm": 3.08, "refractive_index_at_589_nm_by_polarisation": {"along b": 2.96, "at 27° from c": 3.04, "at 30° from a": 3.23}, "birefringence_at_long_wavelengths": 0.156, "birefringence_at_589_nm": 0.271, "abbe_number": null, "onset_of_direct_absorption_at_1_per_μm_eV": 1.62, "onset_above_band_gap_eV": 0.2, "onset_of_direct_absorption_at_10_per_μm_eV": 2.25, "direct_absorption_at_589_nm_per_μm": 8.0, "efficiency_of_an_ideal_solar_cell_0.5_μm_thick_by_direct_absorption_percent": 26.5}, "structure": {"cell": {"a": 7.657, "b": 4.098, "c": 9.654, "beta": 93.34}, "sites": [["Na", "2e", 0.2319, 0.25, 0.4872], ["Tl", "2e", 0.9418, 0.25, 0.8377], ["Ce", "2e", 0.5775, 0.25, 0.189], ["S", "2e", 0.3119, 0.25, 0.979], ["S", "2e", 0.5697, 0.25, 0.6725], ["S", "2e", 0.8814, 0.25, 0.3317]], "relaxed_in": "r²SCAN+rVV10", "starting_structure": "a calculated one from the Alexandria database"}, "ground_state": {"method": "r²SCAN+rVV10", "program": "dft", "energy_above_hull_meV_per_atom": 43, "magnetic_order": "none"}, "notes_on_the_results": {"notes": ["Every transition is moved up by 0.75 eV, which makes the least direct gap 1.49 eV, as in HSE06. The band gap in HSE06 is 1.42 eV, and without phonons nothing is absorbed between the two.", "The transition across r²SCAN+rVV10's least direct gap, at the zone-boundary point k = (0.5, 0, −0.5), is forbidden or nearly so: its Kane energy 2|p|²/m is under 0.01 eV. No transition at that point up to 3.0 eV higher has a mean Kane energy of 1 eV.", "Some polarisation reaches 1 per μm at 1.60 eV, and at 1.72 eV all of them do, a spread of 0.12 eV. The first polarisation lies at 18° from a and the last at 17° from c, 86° apart.", "Up to 8 eV, the mean ε₂, smoothed by 0.1 eV, has peaks of 6.1 at 2.6 eV and 8.4 at 6.0 eV.", "Light of 589 nm lies above the direct gap, so the index there is the real part of a complex one, which we haven't tested and which can change fast with the wavelength. The mean index doesn't rise from 656 nm to 486, where it is 3.20 and 3.03, so it has no Abbe number.", "Sunlight (AM1.5G) offers 32.2 mA/cm² above the band gap of 1.42 eV, of which a film 500 nm thick on a mirror, with no reflection at its front, absorbs 25.8 by direct transitions. With only the radiative loss of a perfect absorber with that gap, a film's efficiency would be 26.5%. That is as uncertain as the absorption near the edge.", "The shift exceeds the gap that it corrects, so the strength of the absorption near the edge is uncertain. If p, d or f levels of Tl form a band edge, spin–orbit coupling mixes them, which can brighten a weak or forbidden transition, though not one that parity forbids, and can shrink the spread between polarisations. r²SCAN+rVV10 misplaces the f levels of Ce, so the transitions from or to them are unreliable.", "Spin–orbit coupling, which is left out, narrows the least direct gap by 0.11 eV, and may move the onsets by as much.", "The remaining notes are on the crystal's structure and ground state.", "Its Ce comes out tetravalent, with no moment, which is doubtful in a compound without N, O, F or Cl: in our tests Ce was trivalent in all 30 such compounds that had a gap and a measured structure, though most of their formulas ask for that. So the real crystal, if it exists, may have moments on Ce, and then a narrower gap or none, whatever the method's usual error."]}, "run_times": {"this_property": ["HSE06 single point with band energies (12 atoms, 72 k-points, bands at 5 k-points): 4.5 min on 16 vCPUs (Intel Xeon).", "r²SCAN+rVV10 single point with independent-particle optics (12 atoms, 120 k-points, 60-point k-mesh for the optics, 132 bands, k·p interpolation between the k-points): 98 s on 16 vCPUs (Intel Xeon).", "r²SCAN+rVV10 single point with independent-particle optics (12 atoms, 120 k-points, 1 k-point for the optics, 43 empty bands): 20 s on 16 vCPUs (Intel Xeon).", "Together these used 1.7 vCPU-hours."]}}